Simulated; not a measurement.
{"material": "amorphous SiO₂/largely crystalline HfO₂ with an oxide layer of 75% Ho and 25% Gd", "family": "dipole layers between amorphous silica and largely crystalline hafnia", "design": {"dopant": "Ho", "codopant": "Gd", "share": 25}, "added_cations_1e14_per_cm2": {"Gd": 1.81, "Ho": 5.44}, "method": "Learned potentials made this structure. NEP89 quenched the two films, and PET-MAD relaxed them, and then, with every mass set to 25 u, melted the middle of the stack at 5000 K, held it at 3200 K for 4.5 ps, cooled it to 1400 K in 9 ps and then to 100 K, and relaxed it. r²SCAN in VASP at 420 eV (PAW, Γ point, dipole correction) then relaxed it for up to 12 steps, towards 0.12 eV/Å. Atoms tagged 0 stayed where the potentials put them, and those tagged 2 moved as one body. A threshold shift is the vacuum step of a blank, which is the same stack with a layer of HfO₂, less this stack's. The learned potential is poor for open 4f shells, so it melted Y in place of Gd, and only the DFT relaxation tells the two apart. There Gd is trivalent, with its 4f electrons held in the core, so their levels are left out of the gap. The learned potential is poor for open 4f shells, so it melted Y in place of Ho, and only the DFT relaxation tells the two apart. There Ho is trivalent, with its 4f electrons held in the core, so their levels are left out of the gap. Our DFT code has no PAW file of Eu, Gd or Yb with 4f in the core, so VASP calculated these cells. The undoped ones are our DFT code's.", "check_against_measurements": "This method missed its check: for six elements, differences between mean shifts were 0.32 V off, where 0.25 was allowed and predicting no change gives 0.44. That supports a large change's direction, and not its size. The other quantities are unchecked. Measured with Gd alone, in other stacks: about −0.35 V from a cap of unknown dose, though +0.11 V without the gate's silicon overlayer (Caraveo-Frescas et al., Applied Physics Letters, 2012). No measured shift was compared for Ho.", "limits": "There is no silicon channel, gate metal or fixed charge, and the layer was put at the interface by hand. The potentials have no explicit long-range electrostatics. PET-MAD's energies favour large dipoles more than r²SCAN's do, so it probably exaggerates differences between layers. The slab's free faces can set its gap. The melt's height is fixed by an assumed volume for each oxide, which the added thickness mostly repeats.", "note": "This is one small glass. Its step scatters from glass to glass by 0.6 to 1.2 V, depending on the layer, so only the mean of many is a prediction. A state's shares are of its weight inside VASP's PAW spheres, and another division would give other shares.", "caution": "Some of these results are doubtful; see the notes after them.", "zero_of_the_shifts": "The blank only adds HfO₂ to HfO₂, which should shift nothing, yet its vacuum step lies 0.26 ± 0.05 V from that of the stack with no layer, for an unknown cause. So the zero of these shifts is unsure by about that much, and those from the blank were mostly more negative than the measured ones. This layer's mean shift is negative from the blank and positive from the stack with no layer, so the calculation doesn't show which way it moves a threshold.", "threshold_shift_of_all_cells_V": {"mean": -0.245, "standard_error": 0.076, "cells": 127, "mean_from_the_stack_with_no_layer": 0.015}, "r2SCAN": {"vacuum_step_hafnia_less_silica_eV": -1.561, "slab_gap_eV": 4.166, "highest_filled_state_shares": {"O": 0.96, "Si": 0.01, "Hf": 0.01, "Ho": 0.03, "Gd": 0.0}, "lowest_empty_state_shares": {"O": 0.14, "Si": 0.0, "Hf": 0.86, "Ho": 0.0, "Gd": 0.0}, "threshold_shift_V": -0.345, "largest_force_left_eV_per_angstrom": 0.208, "dopants": {"Gd": {"effective_coordination_number": 5.48, "oxygen_bond_angstrom": 2.272, "share_of_its_oxygens_on_Si": 0.73, "share_of_its_oxygens_on_Hf": 0.55}, "Ho": {"effective_coordination_number": 5.67, "oxygen_bond_angstrom": 2.258, "share_of_its_oxygens_on_Si": 0.46, "share_of_its_oxygens_on_Hf": 0.57}}, "Si_O_Si_bridges": 40, "oxygens_on_one_Si": 16, "O_O_bonds": 0}, "structure_from_the_learned_potentials": {"cell_angstrom": [10.5, 10.5, 29.0], "elements": "O O O O O Si O Si O O O O Si O Si O Si O Si O O O O Si O Si Si Si O Si O O O Si O Si Si O Si Si O O Si O O Si O Si O O O O O O O Si Si O O O O Si O O O O O O Si O O Si O Hf O O O O Hf Hf O O Hf O O Hf O O Hf O Hf O O O O O Hf O Hf O O O O O O O Hf O O O Hf Hf Hf O O Hf O Hf Hf O O O Hf Hf Hf O O O O O O Hf Hf Hf O O Hf O O O O O O Hf Ho O O O O Ho O O O Gd Ho O Ho Gd Ho O Ho O O O", "tags": "00010111010101100110000000010110111000000010110111001100010111111011110112222121121122112121222212112222122121122112121222111122211211121111121211111111111111111111", "positions_angstrom": [[1.98, 3.914, 8.033], [7.871, 2.614, 8.15], [5.545, 5.747, 6.654], [3.205, 7.327, 12.226], [4.013, 0.08, 6.074], [1.901, 4.331, 13.204], [4.198, 5.311, 10.87], [0.182, 6.042, 11.294], [9.98, 6.447, 5.273], [8.437, 2.804, 15.045], [4.756, 4.007, 8.422], [4.099, 4.308, 17.676], [0.583, 4.335, 8.762], [6.605, 9.2, 10.484], [2.047, 8.4, 11.825], [0.914, 9.46, 9.012], [7.845, 2.907, 6.535], [3.719, 0.991, 12.384], [1.956, 10.463, 9.684], [8.814, 4.104, 6.014], [8.344, 1.584, 5.7], [6.611, 7.559, 8.332], [1.002, 4.284, 5.619], [5.262, 9.753, 6.69], [1.362, 9.98, 6.498], [8.335, 0.04, 6.222], [10.143, 5.045, 6.113], [9.798, 0.392, 11.39], [5.351, 8.254, 6.067], [6.985, 8.545, 16.286], [9.264, 9.427, 11.704], [2.798, 0.661, 8.326], [9.042, 6.014, 11.206], [7.853, 4.832, 11.264], [9.886, 1.094, 12.874], [9.176, 7.733, 5.911], [5.084, 4.227, 6.853], [10.095, 8.07, 7.208], [2.203, 3.553, 6.444], [0.196, 9.522, 7.563], [6.27, 3.27, 6.285], [4.989, 9.603, 8.278], [2.334, 8.923, 14.848], [9.394, 0.018, 7.477], [8.916, 1.041, 10.179], [5.146, 4.318, 9.976], [2.123, 1.965, 6.14], [4.526, 6.837, 11.352], [3.582, 6.96, 18.082], [4.899, 2.88, 10.727], [6.756, 10.362, 6.562], [8.835, 9.25, 5.293], [0.785, 7.549, 11.275], [4.605, 7.643, 9.978], [10.26, 2.956, 8.935], [2.582, 0.539, 6.727], [6.294, 7.138, 6.784], [2.696, 9.448, 10.744], [7.734, 7.048, 6.103], [5.651, 7.106, 12.501], [8.507, 3.465, 10.711], [4.079, 2.56, 12.075], [6.618, 5.006, 10.172], [0.772, 5.332, 12.632], [0.956, 0.732, 10.838], [10.331, 5.324, 7.715], [1.439, 9.912, 15.715], [0.825, 5.165, 10.101], [8.823, 2.485, 9.472], [0.656, 0.097, 18.769], [3.7, 4.014, 6.036], [5.762, 8.579, 9.305], [8.736, 10.059, 19.409], [1.96, 7.397, 22.2], [5.457, 0.714, 23.727], [0.209, 1.027, 21.901], [5.456, 3.521, 23.665], [1.83, 4.596, 16.307], [8.96, 2.147, 22.195], [4.776, 0.708, 14.222], [5.304, 5.118, 15.637], [1.957, 0.714, 23.722], [3.759, 3.434, 19.474], [7.653, 7.939, 17.74], [5.461, 8.774, 23.673], [5.461, 7.398, 22.204], [2.36, 7.408, 15.425], [1.952, 8.048, 20.084], [3.71, 10.062, 23.299], [3.158, 5.007, 13.927], [0.211, 10.064, 23.297], [7.842, 8.563, 14.913], [3.709, 1.028, 21.907], [8.96, 5.961, 23.725], [5.455, 5.96, 23.727], [7.214, 8.806, 21.722], [1.942, 0.589, 17.296], [0.209, 6.28, 21.905], [9.236, 1.214, 18.365], [5.554, 7.49, 19.998], [1.958, 5.96, 23.72], [3.709, 6.281, 21.905], [1.956, 3.521, 23.66], [7.209, 6.282, 21.912], [1.98, 2.563, 20.132], [3.703, 3.55, 21.71], [0.207, 4.81, 23.289], [5.524, 9.903, 19.285], [0.209, 8.801, 21.719], [10.048, 5.466, 16.895], [0.342, 3.744, 19.661], [3.706, 4.811, 23.291], [5.458, 2.146, 22.198], [9.071, 2.377, 20.1], [7.274, 5.156, 17.84], [7.211, 10.064, 23.303], [5.377, 2.287, 19.922], [1.958, 2.146, 22.191], [7.136, 8.827, 19.626], [1.963, 8.772, 23.668], [8.958, 3.522, 23.664], [0.204, 3.552, 21.706], [1.677, 6.203, 17.377], [5.339, 5.829, 17.699], [0.118, 8.85, 19.602], [8.926, 7.57, 20.054], [7.208, 3.555, 21.712], [7.21, 1.032, 21.913], [8.961, 8.773, 23.677], [1.708, 9.164, 13.26], [3.93, 9.306, 14.587], [7.208, 4.811, 23.296], [7.226, 3.731, 19.516], [3.82, 8.521, 19.402], [9.051, 4.868, 19.63], [8.964, 0.715, 23.724], [8.932, 6.327, 18.244], [1.669, 5.1, 19.081], [5.476, 4.803, 19.598], [6.548, 0.106, 13.499], [3.231, 9.804, 17.965], [3.718, 8.804, 21.717], [4.937, 2.849, 13.42], [8.961, 7.4, 22.205], [8.284, 0.607, 14.934], [3.357, 1.981, 17.84], [0.208, 2.679, 17.973], [5.665, 7.58, 16.271], [1.102, 3.251, 14.137], [7.336, 8.791, 12.422], [0.195, 7.58, 18.067], [7.419, 2.21, 18.135], [7.345, 4.734, 12.758], [4.399, 6.842, 14.478], [1.549, 1.224, 13.265], [2.555, 3.224, 12.112], [5.48, 1.056, 17.843], [6.66, 3.768, 14.503], [3.581, 3.465, 15.722], [2.908, 1.411, 15.084], [10.309, 3.516, 15.944], [5.536, 1.896, 15.692], [9.778, 0.908, 16.46], [6.795, 10.135, 16.635]]}, "structure_after_r2SCAN": {"cell_angstrom": [10.5, 10.5, 29.0], "elements": "O O O O O Si O Si O O O O Si O Si O Si O Si O O O O Si O Si Si Si O Si O O O Si O Si Si O Si Si O O Si O O Si O Si O O O O O O O Si Si O O O O Si O O O O O O Si O O Si O Hf O O O O Hf Hf O O Hf O O Hf O O Hf O Hf O O O O O Hf O Hf O O O O O O O Hf O O O Hf Hf Hf O O Hf O Hf Hf O O O Hf Hf Hf O O O O O O Hf Hf Hf O O Hf O O O O O O Hf Ho O O O O Ho O O O Gd Ho O Ho Gd Ho O Ho O O O", "tags": "00010111010101100110000000010110111000000010110111001100010111111011110112222121121122112121222212112222122121122112121222111122211211121111121211111111111111111111", "positions_angstrom": [[1.98, 3.914, 8.033], [7.871, 2.614, 8.15], [5.545, 5.747, 6.654], [3.287, 7.339, 12.16], [4.013, 0.08, 6.074], [2.096, 4.376, 13.022], [4.342, 5.317, 10.834], [0.278, 6.08, 11.244], [9.98, 6.447, 5.273], [8.703, 2.9, 14.594], [4.756, 4.007, 8.422], [4.036, 4.789, 17.538], [0.583, 4.335, 8.762], [6.635, 9.25, 10.422], [2.138, 8.412, 11.745], [0.914, 9.46, 9.012], [7.845, 2.907, 6.535], [3.809, 1.05, 12.269], [1.997, 10.456, 9.642], [8.814, 4.104, 6.014], [8.344, 1.584, 5.7], [6.611, 7.559, 8.332], [1.002, 4.284, 5.619], [5.262, 9.753, 6.69], [1.362, 9.98, 6.498], [8.335, 0.04, 6.222], [10.143, 5.045, 6.113], [9.903, 0.373, 11.294], [5.351, 8.254, 6.067], [7.377, 8.602, 15.95], [9.395, 9.398, 11.557], [2.798, 0.661, 8.326], [9.146, 6.041, 11.117], [7.92, 4.911, 11.138], [10.015, 1.041, 12.792], [9.176, 7.733, 5.911], [5.084, 4.227, 6.853], [10.095, 8.07, 7.208], [2.203, 3.553, 6.444], [0.196, 9.522, 7.563], [6.27, 3.27, 6.285], [4.989, 9.603, 8.278], [2.517, 8.973, 14.69], [9.394, 0.018, 7.477], [8.955, 1.053, 10.164], [5.276, 4.342, 9.916], [2.123, 1.965, 6.14], [4.595, 6.86, 11.27], [3.905, 7.26, 17.632], [5.145, 2.896, 10.67], [6.756, 10.362, 6.562], [8.835, 9.25, 5.293], [0.876, 7.581, 11.188], [4.604, 7.658, 9.901], [10.26, 2.956, 8.935], [2.582, 0.539, 6.727], [6.294, 7.138, 6.784], [2.778, 9.464, 10.675], [7.734, 7.048, 6.103], [5.758, 7.194, 12.353], [8.518, 3.47, 10.719], [4.216, 2.61, 11.949], [6.741, 5.066, 9.986], [0.918, 5.402, 12.576], [1.037, 0.759, 10.784], [10.331, 5.324, 7.715], [1.728, 9.981, 15.622], [0.898, 5.162, 10.078], [8.823, 2.494, 9.469], [1.037, 0.114, 18.294], [3.7, 4.014, 6.036], [5.778, 8.598, 9.281], [9.162, 10.067, 18.939], [2.403, 7.43, 21.712], [5.9, 0.747, 23.239], [0.652, 1.06, 21.413], [5.9, 3.554, 23.177], [2.041, 4.563, 15.984], [9.404, 2.18, 21.707], [4.976, 0.764, 14.025], [5.509, 5.204, 15.552], [2.4, 0.747, 23.234], [4.194, 3.5, 19.087], [8.153, 7.976, 17.307], [5.904, 8.807, 23.186], [5.904, 7.431, 21.716], [2.552, 7.437, 15.19], [2.394, 8.178, 19.63], [4.154, 10.096, 22.811], [3.365, 5.034, 13.75], [0.654, 10.098, 22.809], [8.11, 8.589, 14.52], [4.152, 1.062, 21.419], [9.403, 5.995, 23.237], [5.898, 5.994, 23.239], [7.657, 8.839, 21.234], [2.39, 0.846, 16.969], [0.652, 6.314, 21.417], [9.664, 1.2, 17.91], [5.964, 7.483, 19.369], [2.401, 5.994, 23.232], [4.152, 6.314, 21.417], [2.399, 3.554, 23.172], [7.652, 6.315, 21.424], [2.415, 2.608, 19.662], [4.146, 3.584, 21.222], [0.65, 4.843, 22.802], [6.008, 9.976, 19.031], [0.652, 8.834, 21.231], [10.295, 5.476, 16.413], [0.716, 3.726, 19.204], [4.149, 4.844, 22.803], [5.901, 2.18, 21.71], [9.514, 2.374, 19.619], [7.588, 5.276, 17.499], [7.654, 10.097, 22.815], [5.849, 2.334, 19.505], [2.401, 2.179, 21.703], [7.601, 8.859, 19.152], [2.406, 8.805, 23.181], [9.401, 3.556, 23.176], [0.648, 3.585, 21.218], [2.094, 6.198, 17.049], [5.627, 6.03, 17.54], [0.549, 8.867, 19.115], [9.359, 7.596, 19.611], [7.651, 3.588, 21.224], [7.653, 1.065, 21.426], [9.404, 8.806, 23.189], [1.809, 9.217, 13.157], [4.096, 9.388, 14.397], [7.651, 4.845, 22.808], [7.655, 3.769, 19.042], [4.24, 8.712, 18.967], [9.438, 4.841, 19.172], [9.407, 0.748, 23.236], [9.335, 6.332, 17.822], [1.758, 5.303, 18.798], [5.863, 4.787, 19.196], [6.677, 0.125, 13.275], [3.787, 10.15, 17.658], [4.161, 8.838, 21.229], [5.046, 2.883, 13.323], [9.404, 7.433, 21.717], [8.494, 0.76, 14.558], [3.93, 2.237, 17.47], [0.755, 2.593, 17.528], [6.023, 7.697, 16.034], [1.266, 3.225, 13.841], [7.483, 8.79, 12.283], [0.609, 7.583, 17.625], [7.865, 2.287, 17.673], [7.312, 4.938, 12.596], [4.64, 6.927, 14.335], [1.685, 1.216, 13.167], [2.733, 3.322, 11.88], [5.911, 1.081, 17.554], [6.858, 3.848, 14.358], [3.863, 3.609, 15.584], [3.098, 1.525, 15.006], [10.537, 3.514, 15.598], [5.878, 1.873, 15.435], [10.042, 1.067, 15.979], [7.243, 10.179, 16.372]]}, "notes_on_the_results": {"known_limit": "Where our DFT code holds a lanthanide's 4f shell in the core, it uses pslibrary's PAW files with an added f projector. That projector was set by agreement with VASP, so a repeat in VASP isn't wholly independent. "}, "run_times": ["melt and quench of 2 cells with the learned potential PET-MAD, 64 runs (164 atoms): 2,476 to 5,236 s each on 4 vCPUs (AMD EPYC, Intel Xeon).", "r²SCAN relaxation in VASP, 128 runs (164 atoms): 1,748 to 6,874 s each on 16 vCPUs (AMD EPYC, Intel Xeon).", "HSE06 single point in VASP, 4 runs (164 atoms): 1,313 to 2,103 s each on 16 vCPUs (AMD EPYC, Intel Xeon)."]}